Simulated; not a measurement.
{"formula": "Sr2CuAgAs2", "space_group": "P-6m2", "property": "refractive index and optical absorption", "method": {"name": "r²SCAN by independent particles, moved to HSE06's gap, without excitons, local fields, phonons or spin–orbit coupling", "program": "dft", "known_error": "In our tests on 54 crystals with direct gaps over 1.2 eV, it missed the refractive index measured below the gap by 3% on average, while Abbe numbers were about a quarter too high, and absorption near the edge was often only half the measured."}, "notes": ["The onsets share the error of HSE06's gap. In our tests on 80 compounds of Cu or Ag, HSE06 missed the measured gap by 0.35 eV on average, and was usually too narrow."], "caution": "Some of these results are doubtful; see the notes after them.", "structure": {"cell": {"a": 4.407, "c": 8.458}, "sites": [["Sr", "2g", 0, 0, 0.2474], ["Cu", "1c", "1/3", "2/3", 0], ["Ag", "1f", "2/3", "1/3", 0.5], ["As", "1d", "1/3", "2/3", 0.5], ["As", "1e", "2/3", "1/3", 0]], "relaxed_in": "r²SCAN", "starting_structure": "a calculated one from the Open Quantum Materials Database"}, "values": {"refractive_index_at_long_wavelengths": 3.43, "electronic_permittivity": 11.8, "refractive_index_at_589_nm": 3.85, "refractive_index_at_589_nm_by_polarisation": {"across c": 4.02, "along c": 3.54}, "birefringence_at_long_wavelengths": 0.734, "birefringence_at_589_nm": 0.478, "abbe_number": null, "onset_of_direct_absorption_at_1_per_μm_eV": 0.6, "onset_above_band_gap_eV": 0.02, "onset_of_direct_absorption_at_10_per_μm_eV": 1.68, "direct_absorption_at_589_nm_per_μm": 12, "efficiency_of_an_ideal_solar_cell_0.5_μm_thick_by_direct_absorption_percent": 17.2}, "ground_state": {"method": "r²SCAN", "program": "dft", "energy_above_hull_meV_per_atom": 26, "magnetic_order": "none"}, "notes_on_the_results": {"notes": ["Every transition is moved up by 0.37 eV, which makes the least direct gap 0.58 eV, as in HSE06. That is also its band gap.", "The transition across r²SCAN's least direct gap, at Γ, is allowed: its Kane energy 2|p|²/m is 5.05 eV, as a mean over polarisations (7.6 across c and 0.00 along c). That is summed over the 2 transitions within about 0.03 eV of the lowest.", "Some polarisation reaches 1 per μm at 0.59 eV, and at 2.42 eV all of them do, a spread of 1.84 eV. By axis, it is first reached at 0.59 eV across c and 2.42 eV along c.", "Up to 8 eV, the mean ε₂, smoothed by 0.1 eV, has peaks of 2.0 at 0.8 eV, 23 at 2.9 eV and 6.9 at 6.3 eV.", "Light of 589 nm lies above the direct gap, so the index there is the real part of a complex one, which we haven't tested and which can change fast with the wavelength. The mean index rises by 1.1464 from 656 to 486 nm, for an Abbe number of 2.5, which doesn't count, since the crystal absorbs at or near those wavelengths.", "Sunlight (AM1.5G) offers 63.4 mA/cm² above the band gap of 0.58 eV, of which a film 500 nm thick on a mirror, with no reflection at its front, absorbs 60.1. With only the radiative loss of a perfect absorber with that gap, a film's efficiency would be 17.2%. That is as uncertain as the absorption near the edge.", "The shift exceeds the gap that it corrects, so the strength of the absorption near the edge is uncertain.", "Spin–orbit coupling, which is left out, narrows the least direct gap by 0.06 eV, and may move the onsets by as much.", "The remaining notes are on the crystal's structure and ground state.", "In r²SCAN, a gap as narrow as this crystal's is often half the real one, or less."]}, "run_times": {"this_property": ["HSE06 single point (6 atoms, 144 k-points): 25 s on 16 vCPUs (Intel Xeon).", "HSE06 single point with band energies (6 atoms, 144 k-points, bands at 3 k-points): 29 s on 16 vCPUs (AMD EPYC).", "r²SCAN single point with independent-particle optics (6 atoms, 320 k-points, 81 bands, k·p interpolation between the k-points): 49 s on 4 vCPUs (Intel Xeon).", "r²SCAN single point with independent-particle optics (6 atoms, 320 k-points, 1 k-point for the optics, 19 empty bands): 22 s on 4 vCPUs (Intel Xeon).", "Together these used 19 vCPU-minutes."]}}